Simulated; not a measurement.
{"material": "amorphous SiO₂/largely crystalline HfO₂ with an oxide layer of 75% Zr and 25% Mg", "family": "dipole layers between amorphous silica and largely crystalline hafnia", "design": {"dopant": "Mg", "codopant": "Zr", "share": 75}, "added_cations_1e14_per_cm2": {"Mg": 1.81, "Zr": 5.44}, "method": "Learned potentials made this structure. NEP89 quenched the two films, and PET-MAD relaxed them, and then, with every mass set to 25 u, melted the middle of the stack at 5000 K, held it at 3200 K for 4.5 ps, cooled it to 1400 K in 9 ps and then to 100 K, and relaxed it. r²SCAN at 500 eV (PAW, Γ point, dipole correction) then relaxed it for up to 12 steps, towards 0.12 eV/Å. Atoms tagged 0 stayed where the potentials put them, and those tagged 2 moved as one body. The undoped stacks' and crystalline oxides' values were calculated beforehand in the DFT code, with the same PAW files. A threshold shift is the vacuum step of a blank, which is the same stack with a layer of HfO₂, less this stack's.", "check_against_measurements": "This method missed its check: for six elements, differences between mean shifts were 0.32 V off, where 0.25 was allowed and predicting no change gives 0.44. That supports a large change's direction, and not its size. The other quantities are unchecked. No measured shift was compared for Zr.", "limits": "There is no silicon channel, gate metal or fixed charge, and the layer was put at the interface by hand. The potentials have no explicit long-range electrostatics. PET-MAD's energies favour large dipoles more than r²SCAN's do, so it probably exaggerates differences between layers. The slab's free faces can set its gap. The melt's height is fixed by an assumed volume for each oxide, which the added thickness mostly repeats.", "note": "This is one small glass. Its step scatters from glass to glass by 0.6 to 1.2 V, depending on the layer, so only the mean of many is a prediction. A state's shares are as the DFT code divides it among the atoms, and another division would give other shares.", "zero_of_the_shifts": "The blank only adds HfO₂ to HfO₂, which should shift nothing, yet its vacuum step lies 0.26 ± 0.05 V from that of the stack with no layer, for an unknown cause. So the zero of these shifts is unsure by about that much, and those from the blank were mostly more negative than the measured ones. This layer's mean shift is negative from the blank and positive from the stack with no layer, so the calculation doesn't show which way it moves a threshold.", "threshold_shift_of_all_cells_V": {"mean": -0.092, "standard_error": 0.061, "cells": 128, "mean_from_the_stack_with_no_layer": 0.173}, "r2SCAN": {"vacuum_step_hafnia_less_silica_eV": -2.282, "slab_gap_eV": 3.858, "highest_filled_state_shares": {"O": 0.95, "Si": 0.02, "Hf": 0.02, "Zr": 0.0, "Mg": 0.01}, "lowest_empty_state_shares": {"O": 0.41, "Si": 0.0, "Hf": 0.58, "Zr": 0.01, "Mg": 0.0}, "threshold_shift_V": 1.548, "largest_force_left_eV_per_angstrom": 0.091, "dopants": {"Mg": {"effective_coordination_number": 4.04, "oxygen_bond_angstrom": 2.052, "share_of_its_oxygens_on_Si": 0.5, "share_of_its_oxygens_on_Hf": 0.62}, "Zr": {"effective_coordination_number": 4.96, "oxygen_bond_angstrom": 2.053, "share_of_its_oxygens_on_Si": 0.46, "share_of_its_oxygens_on_Hf": 0.46}}, "Si_O_Si_bridges": 40, "oxygens_on_one_Si": 16, "O_O_bonds": 0}, "structure_from_the_learned_potentials": {"cell_angstrom": [10.5, 10.5, 29.0], "elements": "O O Si O O O O O O O Si O O O Si Si O O Si Si O O Si Si O O Si O Si Si O Si Si Si Si Si O Si Si O Si O Si O O O O O Si O O O O O O Si O O O O O O O Si O O Si O O O O O O Hf Hf Hf O O O Hf O O O O O Hf O O O Hf Hf Hf O O O Hf O O O O O Hf O O O O O O O Hf O O O O Hf O Hf O O Hf Hf O O O Hf O O O O O Hf O Hf Hf Hf Hf O Hf O O O Hf O Hf O O O O O O Zr O Mg Zr O Zr Zr Zr O Mg O O O O O Zr", "tags": "1010001011010010111101101000001110001111111110101111000010000010000101112211222121112211111212222121121221212212111112122111222222211112111222211111111111111111111111", "positions_angstrom": [[8.364, 8.875, 10.157], [10.096, 2.97, 6.187], [1.731, 9.89, 11.23], [10.276, 7.886, 8.31], [8.275, 9.634, 7.667], [0.673, 5.413, 7.429], [8.447, 4.973, 10.451], [6.567, 9.819, 5.522], [1.155, 6.254, 9.856], [9.056, 2.317, 10.579], [7.968, 6.648, 6.536], [8.128, 9.815, 12.809], [10.433, 0.871, 7.732], [6.603, 4.826, 8.528], [5.177, 8.391, 15.808], [10.237, 1.318, 6.177], [2.148, 6.017, 14.96], [6.397, 8.393, 16.932], [7.626, 2.112, 11.333], [1.646, 5.067, 10.843], [8.426, 7.992, 5.68], [2.263, 0.41, 16.235], [9.089, 6.318, 14.23], [3.906, 7.888, 8.086], [3.958, 7.533, 12.212], [9.047, 0.356, 5.553], [1.273, 0.52, 8.563], [5.052, 3.951, 6.707], [8.095, 9.594, 6.054], [8.754, 8.41, 8.619], [6.592, 3.248, 10.778], [4.406, 8.661, 11.142], [3.164, 2.65, 9.859], [2.573, 0.771, 6.023], [4.541, 2.48, 7.158], [5.128, 10.182, 6.187], [3.376, 9.916, 11.3], [3.134, 10.281, 14.972], [7.463, 9.64, 11.336], [6.011, 8.842, 11.463], [6.837, 4.771, 10.164], [4.119, 3.668, 16.12], [2.58, 1.671, 12.628], [2.77, 4.212, 10.038], [1.916, 2.988, 13.308], [2.347, 10.496, 7.459], [10.387, 7.194, 13.816], [4.578, 6.407, 7.937], [9.519, 3.799, 10.171], [0.329, 4.083, 11.095], [6.015, 5.843, 11.004], [8.143, 2.248, 12.876], [7.896, 7.128, 8.105], [5.435, 1.147, 6.869], [3.135, 2.264, 6.361], [9.962, 4.317, 7.15], [7.745, 6.322, 13.404], [4.354, 2.448, 8.764], [2.32, 7.533, 7.848], [6.473, 6.124, 6.179], [8.878, 5.3, 6.426], [1.109, 0.936, 5.342], [4.217, 8.332, 9.582], [0.96, 6.769, 8.323], [9.624, 3.639, 8.596], [4.681, 8.892, 7.073], [5.628, 5.337, 7.33], [1.86, 1.872, 9.268], [3.78, 10.468, 5.263], [1.36, 0.732, 12.089], [9.984, 1.595, 14.695], [1.1, 9.962, 9.738], [5.693, 5.558, 21.726], [6.948, 2.056, 23.307], [3.349, 3.811, 18.321], [3.236, 0.436, 18.095], [8.416, 5.56, 21.913], [5.694, 2.057, 21.725], [5.656, 0.307, 23.682], [0.341, 8.98, 19.647], [5.654, 7.313, 23.682], [7.236, 2.063, 17.938], [1.821, 3.911, 19.815], [9.867, 7.189, 20.126], [0.401, 3.809, 23.674], [9.532, 7.309, 22.2], [1.339, 3.644, 15.824], [4.549, 7.257, 20.087], [4.442, 3.54, 20.039], [8.571, 0.444, 18.101], [5.996, 2.76, 16.284], [6.95, 9.055, 23.307], [4.48, 0.455, 20.073], [3.168, 2.059, 21.922], [5.696, 9.054, 21.724], [9.53, 3.808, 22.199], [0.402, 0.308, 23.675], [2.092, 2.198, 18.086], [8.418, 9.058, 21.914], [9.783, 3.75, 20.016], [9.764, 0.396, 20.021], [4.28, 7.311, 22.212], [4.777, 5.448, 18.294], [8.097, 7.307, 23.73], [2.842, 3.809, 23.734], [1.705, 7.526, 19.2], [5.654, 3.811, 23.682], [2.184, 5.495, 17.84], [8.095, 3.809, 23.726], [1.693, 9.057, 23.307], [7.003, 3.838, 19.716], [0.4, 7.308, 23.675], [9.79, 4.804, 14.404], [4.021, 7.409, 16.38], [5.904, 2.04, 19.628], [9.915, 2.038, 17.884], [0.646, 2.14, 19.583], [0.444, 5.553, 21.718], [4.7, 1.979, 17.93], [1.694, 5.556, 23.306], [6.949, 5.559, 23.307], [6.974, 0.112, 19.391], [4.05, 9.103, 18.355], [4.75, 5.008, 13.684], [9.531, 0.309, 22.201], [3.166, 9.061, 21.921], [2.842, 0.309, 23.737], [3.166, 5.56, 21.92], [0.441, 2.056, 21.72], [8.097, 0.307, 23.729], [4.282, 0.309, 22.213], [7.009, 7.699, 19.474], [6.181, 5.775, 19.669], [5.63, 9.125, 19.651], [3.493, 7.071, 18.22], [4.282, 3.811, 22.21], [2.076, 5.575, 12.299], [8.245, 0.696, 14.33], [10.138, 5.142, 17.851], [0.443, 9.054, 21.719], [8.414, 2.058, 21.913], [1.695, 2.058, 23.306], [2.84, 7.309, 23.735], [0.674, 5.587, 19.531], [2.45, 8.982, 14.373], [7.058, 0.66, 10.887], [9.434, 8.988, 18.178], [8.99, 6.75, 15.865], [1.674, 0.04, 19.273], [7.452, 4.027, 16.401], [3.087, 4.318, 14.46], [6.513, 1.542, 14.937], [0.743, 1.814, 16.199], [8.423, 3.865, 18.165], [4.541, 9.931, 15.759], [8.094, 7.564, 17.499], [0.534, 5.355, 15.998], [1.818, 7.413, 13.263], [3.516, 2.12, 11.366], [10.146, 3.071, 13.4], [3.396, 0.946, 13.851], [5.705, 7.919, 14.398], [1.16, 8.538, 11.804], [8.372, 10.433, 16.243], [7.698, 5.771, 18.292], [5.765, 6.512, 12.908]]}, "structure_after_r2SCAN": {"cell_angstrom": [10.5, 10.5, 29.0], "elements": "O O Si O O O O O O O Si O O O Si Si O O Si Si O O Si Si O O Si O Si Si O Si Si Si Si Si O Si Si O Si O Si O O O O O Si O O O O O O Si O O O O O O O Si O O Si O O O O O O Hf Hf Hf O O O Hf O O O O O Hf O O O Hf Hf Hf O O O Hf O O O O O Hf O O O O O O O Hf O O O O Hf O Hf O O Hf Hf O O O Hf O O O O O Hf O Hf Hf Hf Hf O Hf O O O Hf O Hf O O O O O O Zr O Mg Zr O Zr Zr Zr O Mg O O O O O Zr", "tags": "1010001011010010111101101000001110001111111110101111000010000010000101112211222121112211111212222121121221212212111112122111222222211112111222211111111111111111111111", "positions_angstrom": [[8.326, 8.816, 10.146], [10.096, 2.97, 6.187], [1.621, 9.779, 11.195], [10.276, 7.886, 8.31], [8.275, 9.634, 7.667], [0.673, 5.413, 7.429], [8.384, 4.923, 10.477], [6.567, 9.819, 5.522], [1.171, 6.234, 9.852], [9.018, 2.298, 10.608], [7.968, 6.648, 6.536], [8.067, 9.689, 12.729], [10.433, 0.871, 7.732], [6.603, 4.826, 8.528], [5.007, 8.229, 15.772], [10.237, 1.318, 6.177], [1.926, 5.873, 14.889], [6.09, 8.264, 17.063], [7.542, 2.044, 11.266], [1.623, 5.006, 10.798], [8.426, 7.992, 5.68], [2.031, 0.177, 16.066], [8.908, 6.159, 14.093], [3.906, 7.888, 8.086], [3.884, 7.455, 12.184], [9.047, 0.356, 5.553], [1.273, 0.52, 8.563], [5.052, 3.951, 6.707], [8.095, 9.594, 6.054], [8.754, 8.41, 8.619], [6.524, 3.178, 10.694], [4.331, 8.608, 11.142], [3.16, 2.61, 9.847], [2.573, 0.771, 6.023], [4.541, 2.48, 7.158], [5.128, 10.182, 6.187], [3.261, 9.822, 11.327], [2.986, 10.131, 14.85], [7.387, 9.569, 11.27], [5.927, 8.812, 11.456], [6.782, 4.72, 10.15], [3.843, 3.423, 15.941], [2.483, 1.546, 12.546], [2.784, 4.173, 10.042], [1.784, 2.859, 13.188], [2.347, 10.496, 7.459], [10.218, 7.05, 13.752], [4.578, 6.407, 7.937], [9.471, 3.775, 10.161], [0.302, 4.052, 11.041], [5.899, 5.75, 10.98], [7.966, 2.149, 12.828], [7.896, 7.128, 8.105], [5.435, 1.147, 6.869], [3.135, 2.264, 6.361], [9.962, 4.317, 7.15], [7.607, 6.187, 13.216], [4.354, 2.448, 8.764], [2.32, 7.533, 7.848], [6.473, 6.124, 6.179], [8.878, 5.3, 6.426], [1.109, 0.936, 5.342], [4.188, 8.339, 9.577], [0.96, 6.769, 8.323], [9.624, 3.639, 8.596], [4.681, 8.892, 7.073], [5.628, 5.337, 7.33], [1.839, 1.865, 9.272], [3.78, 10.468, 5.263], [1.242, 0.623, 12.04], [9.81, 1.411, 14.581], [1.065, 9.916, 9.688], [5.363, 5.237, 21.486], [6.618, 1.735, 23.068], [3.043, 3.521, 18.084], [2.954, 0.155, 17.948], [8.086, 5.239, 21.673], [5.364, 1.736, 21.486], [5.326, -0.014, 23.442], [0.045, 8.688, 19.422], [5.324, 6.992, 23.442], [6.93, 1.764, 17.718], [1.505, 3.619, 19.593], [9.542, 6.88, 19.876], [0.071, 3.488, 23.434], [9.202, 6.987, 21.961], [1.111, 3.448, 15.657], [4.224, 6.938, 19.842], [4.139, 3.256, 19.812], [8.27, 0.162, 17.898], [5.716, 2.483, 16.064], [6.62, 8.734, 23.068], [4.174, 0.141, 19.835], [2.838, 1.738, 21.682], [5.366, 8.732, 21.484], [9.2, 3.487, 21.96], [0.072, -0.013, 23.435], [1.784, 1.908, 17.884], [8.088, 8.736, 21.674], [9.464, 3.444, 19.796], [9.439, 0.092, 19.802], [3.95, 6.99, 21.972], [4.462, 5.147, 18.052], [7.767, 6.985, 23.491], [2.512, 3.487, 23.494], [1.377, 7.243, 18.945], [5.324, 3.49, 23.443], [1.872, 5.215, 17.642], [7.765, 3.487, 23.486], [1.363, 8.736, 23.067], [6.705, 3.514, 19.502], [0.07, 6.987, 23.435], [9.592, 4.638, 14.23], [3.849, 7.182, 16.196], [5.602, 1.731, 19.401], [9.615, 1.751, 17.678], [0.335, 1.845, 19.368], [0.114, 5.231, 21.478], [4.394, 1.704, 17.719], [1.364, 5.235, 23.066], [6.619, 5.237, 23.067], [6.668, -0.18, 19.2], [3.678, 8.8, 18.187], [4.63, 4.886, 13.661], [9.201, -0.012, 21.962], [2.836, 8.74, 21.682], [2.511, -0.012, 23.497], [2.836, 5.239, 21.68], [0.11, 1.735, 21.48], [7.767, -0.014, 23.489], [3.952, -0.012, 21.973], [6.729, 7.319, 19.398], [5.85, 5.424, 19.45], [5.367, 8.789, 19.367], [3.192, 6.78, 17.992], [3.952, 3.49, 21.97], [2.048, 5.463, 12.282], [8.064, 0.544, 14.211], [9.814, 4.877, 17.657], [0.113, 8.732, 21.48], [8.084, 1.736, 21.673], [1.365, 1.737, 23.066], [2.51, 6.987, 23.495], [0.371, 5.297, 19.316], [2.346, 8.833, 14.215], [7.018, 0.587, 10.797], [9.14, 8.705, 17.972], [8.716, 6.542, 15.725], [1.35, -0.229, 19.091], [7.225, 3.69, 16.153], [2.895, 4.22, 14.304], [6.245, 1.279, 14.732], [0.552, 1.602, 16.059], [8.126, 3.56, 17.944], [4.352, 9.758, 15.698], [7.819, 7.253, 17.398], [0.304, 5.141, 15.862], [1.634, 7.283, 13.196], [3.474, 2.014, 11.338], [9.98, 2.884, 13.296], [3.284, 0.824, 13.782], [5.72, 7.784, 14.435], [1.015, 8.423, 11.731], [8.112, 10.172, 16.05], [7.331, 5.441, 18.039], [5.614, 6.394, 12.878]]}, "run_times": ["melt and quench of 2 cells with the learned potential PET-MAD, 64 runs (166 atoms): 2,265 to 5,915 s each on 4 vCPUs (AMD EPYC, Intel Xeon).", "r²SCAN relaxation, 128 runs (166 atoms): 116 to 1,186 s each on 16 vCPUs (AMD EPYC, Intel Xeon).", "HSE06 single point, 4 runs (166 atoms): 663 to 795 s each on 16 vCPUs (AMD EPYC, Intel Xeon)."]}